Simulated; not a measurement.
{"formula": "CdSnO3", "space_group": "R-3", "property": "surface energy and band edges", "of": {"face": "(0 1 -1 2)", "termination": "O, with O at 0.23 Å and Cd at 0.38 Å beneath it as cut"}, "method": {"name": "r²SCAN on a slab, with HSE06 for the band edges that are marked so", "program": "dft", "known_error": "In our tests on ten faces, ionisation energies were on average 0.4 eV off in HSE06 and 0.8 in r²SCAN, and up to 1.1 and 1.7 too low (MgO), and seven faces' affinities 0.3 and 0.4 eV off on average, and up to 0.9 and 1.2; the surface energy is untested."}, "notes": ["The band edges are the crystal's own, and leave out the face's states in the gap.", "The cut breaks 6.2 Cd–O (2.23 Å) and 6.2 Sn–O (2.05 Å) bonds per nm², for the two new faces together.", "The slab is bare and stoichiometric. A learned potential (PET-OMat) chose its cut and starting positions, from which r²SCAN relaxed it, with its middle held. A reconstruction may have been missed.", "The values leave out spin–orbit coupling.", "The remaining notes are on the crystal's structure and ground state.", "The gap of an oxide of Zn, Cd, In or tetravalent Sn in r²SCAN is often half the real one."], "values": {"surface_energy_J_per_m2": 1.22, "ionisation_energy_eV": 6.81, "electron_affinity_eV": 5.01, "ionisation_energy_hse06_eV": 7.51, "electron_affinity_hse06_eV": 4.71, "gap_at_face_eV": 1.41, "filled_surface_states_above_valence_top_eV": 0.39, "tensile_surface_stress_averaged_over_directions_N_per_m": 0.8, "outer_atoms_move_out_from_slab_middle_A": {"O": 0.0}}, "structure": {"cell": {"a": 5.476, "c": 15.021}, "sites": [["Cd", "6c", 0, 0, 0.1343], ["Sn", "6c", 0, 0, 0.3458], ["O", "18f", 0.0202, 0.3847, 0.9235]], "relaxed_in": "r²SCAN", "starting_structure": "a calculated one from the Materials Project", "slab": {"atoms": 50, "thickness_A": 20.0, "surface_cell": {"a": 5.48, "b": 5.92, "gamma": 90.0}}}, "ground_state": {"method": "r²SCAN", "program": "dft", "energy_above_hull_meV_per_atom": 1, "magnetic_order": "none"}, "run_times": {"this_property": ["The learned potential PET-OMat, first guess at the structure, which DFT may not use (10 atoms): 12 s on 4 vCPUs (AMD EPYC).", "The learned potential PET-OMat, screening and relaxations of candidate slabs, 3 runs (at most 128 atoms): from 42 s (1 face) to 5.6 min (14 faces) on 16 vCPUs (AMD EPYC), summing to 7.2 min.", "r²SCAN relaxation in a fixed cell (30 atoms, 9 k-points, cell with vacuum, 3 steps): 11 s on 4 vCPUs (Intel Xeon 6975P-C).", "r²SCAN single point, 4 runs: from 5 s (10 atoms, 80 k-points) to 35 s (30 atoms, 16 k-points, cell with vacuum) on 4 vCPUs, summing to 74 s.", "r²SCAN relaxation in a fixed cell, 5 runs (cell with vacuum): from 13 s (30 atoms, 9 k-points, 5 steps) to 29 s (60 atoms, 6 k-points, 5 steps) on 16 vCPUs (Intel Xeon), summing to 1.8 min.", "r²SCAN single point, 3 runs (cell with vacuum): from 26 s (40 atoms, 16 k-points) to 46 s (30 atoms, 9 k-points) on 4 vCPUs (Intel Xeon), summing to 1.7 min.", "r²SCAN single point, 5 runs (cell with vacuum): from 14 s (40 atoms, 6 k-points) to 41 s (60 atoms, 12 k-points) on 16 vCPUs, summing to 1.9 min.", "r²SCAN single point with band energies, 3 runs (cell with vacuum): from 19 s (40 atoms, 16 k-points, bands at 14 k-points) to 76 s (60 atoms, 12 k-points, bands at 29 k-points) on 16 vCPUs (Intel Xeon), summing to 2.3 min.", "r²SCAN single point with band energies, 2 runs (10 atoms, bands at 1 k-point): 6 s (81 k-points) and 6 s (4×4×4 k-mesh) on 4 vCPUs (Intel Xeon).", "HSE06 single point with band energies (10 atoms, 81 k-points, bands at 2 k-points): 20 s on 16 vCPUs (Intel Xeon).", "HSE06 single point, 3 runs (cell with vacuum): from 38 s (30 atoms, 9 k-points) to 57 s (40 atoms, 6 k-points) on 16 vCPUs (Intel Xeon), summing to 2.4 min.", "Together these used 4.5 vCPU-hours.", "These runs were for 3 cuts of its faces together."]}}